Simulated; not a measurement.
{"formula": "Y3Pd2Si3", "space_group": "Cmcm", "property": "dilute substitutional solute", "of": {"solute": "Bi"}, "method": {"name": "r²SCAN supercell, relaxed in a fixed cell and corrected for its strain", "program": "dft", "known_error": "In pure non-magnetic metals, plain r²SCAN missed 22 measured heats of solution by 0.13 eV on average and up to 0.5, 32 changes of volume by 0.6 Å³ and up to 3.8, with transition metals' the worst, and 18 bindings with a vacancy by 0.07 eV and up to 0.2, and all three heats at saturation were 0.3 to 0.7 eV too high; no compound was checked."}, "notes": ["One atom of Bi took the place of one of Si or Y or Pd in a supercell of 80 atoms that repeats every 10.4 Å, and the atoms were relaxed in the fixed cell. Each of five unlike sites was calculated.", "An element's sites are numbered in the order in which the structure lists them."], "values": {"replaces": "Si", "site": ["Si", "4c", 0, 0.8358, 0.25], "heat_of_solution_from_its_element_eV": -0.96, "chemical_potential_of_the_replaced_atom_for_that_heat_from_its_element_eV": -1.31, "heat_of_solution_at_saturation_eV": 0.81, "change_of_volume_Å3_per_solute_atom": 12.4}, "structure": {"cell": {"a": 4.255, "b": 10.408, "c": 14.189}, "sites": [["Y", "4c", 0, 0.1317, 0.25], ["Y", "8f", 0, 0.4087, 0.1096], ["Pd", "8f", 0, 0.2995, 0.5965], ["Si", "4c", 0, 0.8358, 0.25], ["Si", "8f", 0, 0.1052, 0.0392]], "relaxed_in": "r²SCAN", "starting_structure": "a calculated one from the Materials Project"}, "ground_state": {"method": "r²SCAN", "program": "dft", "energy_above_hull_meV_per_atom": 4, "magnetic_order": "none"}, "notes_on_the_results": {"notes": ["Its heat of solution on Si1 is −0.96 eV, counted from rhombohedral Bi (space group R-3m), so dissolving it gives off heat. That is for the growth of the host that favours the solute most, with a chemical potential, counted from the element at 0 K, of −1.31 eV for Si, in equilibrium with solid YPdSi from the Materials Project and solid YPd from the Materials Project. The heat would be −0.25 eV on Si2, 1.61 eV on Y1, 1.79 eV on Pd and 2.35 eV on Y2, in the growth that favours each. So those differences needn't be site preferences. The Bi prefers the site of Si1 to that of Pd by 2.75 eV where the host is grown poorest in Si, and the site of Si1 to that of Y1 by 2.12 eV where it is poorest in Y or Pd. At saturation the heat on Si1 is 0.81 eV, with chemical potentials, counted from the elements at 0 K, of −1.31 eV for Bi and −0.86 eV for Si, in equilibrium with solid Y₃PdSi₃ from Alexandria, solid YPdSi from the Materials Project and solid YBi from the Materials Project. That heat depends on how stable solid Y₃PdSi₃ really is, for which only a predicted structure was used. The higher the heat at saturation, the less dissolves.", "With the Bi on Si1, relaxing moves the nearest atoms: 2 Pd by 0.20 Å outwards; 7 Y by 0.11 Å outwards on average. The Bi ends 0.06 Å off the site, and as nearest neighbours has 2 Pd at 2.82 Å and 7 Y at 3.11 to 3.15 Å. By the cell's stress and the host's bulk modulus, each atom of Bi would swell the crystal by 12.4 Å³, or 63% of a mean atom's volume. For the fixed cell's strain, 0.02 eV has been taken off its energy there. For a large misfit, larger cells changed the heats by up to 0.2 eV in our three tests, and may change them by more. This state has no moments, and no run started with one on the solute.", "On Si2 the Bi would change the volume by +14.2 Å³, and has 3 Pd at 2.70 to 2.91 Å, 1 Si at 2.74 Å and 5 Y at 3.09 to 3.19 Å. On Y1 it would change the volume by +0.3 Å³, and has 5 Si at 3.08 to 3.20 Å, 4 Pd at 3.19 Å and 6 Y at 3.60 Å. On Pd it would change the volume by +14.1 Å³, and has 4 Si at 2.74 to 3.28 Å and 5 Y at 3.02 to 3.17 Å. On Y2 it would change the volume by +3.2 Å³, and has 4 Pd at 2.96 to 3.37 Å, 7 Si at 2.96 to 3.48 Å and 1 Y at 3.41 Å.", "No site between the atoms was calculated. Each cell was relaxed again after the Bi had been pushed 0.3 Å off its place, so that no symmetry could hold it. That gained no more than 0.02 eV. A lower form may still have been missed. Zero-point motion and the entropy of vibrations are left out."]}, "run_times": {"this_property": ["Choice of a supercell: 3 s on 16 vCPUs (AMD EPYC).", "r²SCAN single point, 13 runs: from 40 s (16 atoms, 480 k-points) to 3.6 min (80 atoms, 96 k-points) on 16 vCPUs, summing to 29 min.", "r²SCAN relaxation in a fixed cell, 15 runs (80 atoms, 18 k-points): from 68 s (4 steps) to 2.5 min (7 steps) on 16 vCPUs (AMD EPYC), summing to 26 min.", "Together these used 15 vCPU-hours.", "Its runs, timed or not, include those on the perfect crystal, but not any shared ones behind its elements' energies and its competing phases."]}}